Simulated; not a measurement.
{"formula": "La2CoGaO6", "space_group": "R-3", "property": "infrared spectrum", "method": {"name": "r²SCAN+U (U = 2.3 eV on Co), from the harmonic vibrations at Γ and the Born charges", "program": "dft", "known_error": "In our tests of r²SCAN on 200 measured infrared and Raman lines of 41 crystals, half of the frequencies were within 1.6% and nine in ten within 7%, soft ones worst, but no intensity was compared with a measurement."}, "notes": ["By symmetry, the optical modes are 4Ag + 4Eg, seen in Raman spectra alone; and 5Au + 5Eu, seen in infrared spectra alone.", "Only a few kinds of bond are examined in naming a mode's motion, so it may also stretch others.", "The lines are at their harmonic, transverse frequencies. Stability away from Γ wasn't calculated. Intensities are areas, averaged over directions and for a mole of the formula as it's written. A relative one has the largest as 100, and is null where symmetry forbids the line. Brackets give the direction of the field that is absorbed. Only the main shares of the kinetic energy are given.", "The remaining notes are on the crystal's structure and ground state.", "In a compound of low-spin Fe, Co or Ni without moments, the gap in r²SCAN+U can be too wide as well as too narrow."], "values": {"infrared_active_lines": 10, "strongest_line_cm-1": 411, "its_intensity_km_per_mol": 1871, "total_intensity_km_per_mol": 8803, "highest_polar_longitudinal_frequency_cm-1": 686, "lines": [{"frequency_cm-1": 57, "symmetry": "Eg", "relative_intensity": null, "raman_active": true, "kinetic_energy": "O 87%"}, {"frequency_cm-1": 129, "symmetry": "Ag", "relative_intensity": null, "raman_active": true, "kinetic_energy": "La 99%"}, {"frequency_cm-1": 141, "symmetry": "Au (∥ c)", "relative_intensity": 39, "raman_active": false, "kinetic_energy": "La 44%, O 32%"}, {"frequency_cm-1": 165, "symmetry": "Eg", "relative_intensity": null, "raman_active": true, "kinetic_energy": "La 87%"}, {"frequency_cm-1": 168, "symmetry": "Eu (⊥ c)", "relative_intensity": 58, "raman_active": false, "kinetic_energy": "La 42%, O 26%, Ga 17%"}, {"frequency_cm-1": 251, "symmetry": "Ag", "relative_intensity": null, "raman_active": true, "kinetic_energy": "O 100%"}, {"frequency_cm-1": 261, "symmetry": "Eu (⊥ c)", "relative_intensity": 32, "raman_active": false, "kinetic_energy": "O 67%, Ga 31%"}, {"frequency_cm-1": 272, "symmetry": "Au (∥ c)", "relative_intensity": 44, "raman_active": false, "kinetic_energy": "Ga 70%, O 28%"}, {"frequency_cm-1": 299, "symmetry": "Eu (⊥ c)", "relative_intensity": 65, "raman_active": false, "kinetic_energy": "O 48%, Ga 36%"}, {"frequency_cm-1": 373, "symmetry": "Au (∥ c)", "relative_intensity": 11, "raman_active": false, "kinetic_energy": "Co 55%, O 41%"}, {"frequency_cm-1": 374, "symmetry": "Ag", "relative_intensity": null, "raman_active": true, "kinetic_energy": "O 99%"}, {"frequency_cm-1": 395, "symmetry": "Au (∥ c)", "relative_intensity": 1, "raman_active": false, "kinetic_energy": "O 94%"}, {"frequency_cm-1": 411, "symmetry": "Eu (⊥ c)", "relative_intensity": 100, "raman_active": false, "kinetic_energy": "Co 49%, O 49%"}, {"frequency_cm-1": 430, "symmetry": "Eg", "relative_intensity": null, "raman_active": true, "kinetic_energy": "O 100%"}, {"frequency_cm-1": 537, "symmetry": "Eg", "relative_intensity": null, "raman_active": true, "kinetic_energy": "O 100%", "motion": "stretches Co–O and Ga–O"}, {"frequency_cm-1": 573, "symmetry": "Au (∥ c)", "relative_intensity": 48, "raman_active": false, "kinetic_energy": "O 86%", "motion": "stretches Co–O and Ga–O"}, {"frequency_cm-1": 598, "symmetry": "Eu (⊥ c)", "relative_intensity": 71, "raman_active": false, "kinetic_energy": "O 91%", "motion": "stretches Co–O and Ga–O"}, {"frequency_cm-1": 732, "symmetry": "Ag", "relative_intensity": null, "raman_active": true, "kinetic_energy": "O 100%", "motion": "stretches Ga–O and Co–O"}]}, "structure": {"cell": {"a": 5.466, "c": 13.174}, "sites": [["La", "6c", 0, 0, 0.2495], ["Co", "3a", 0, 0, 0], ["Ga", "3b", 0, 0, 0.5], ["O", "18f", 0.0041, 0.4488, 0.7493]], "relaxed_in": "r²SCAN+U (U = 2.3 eV on Co)", "starting_structure": "a calculated one from the Materials Project"}, "ground_state": {"method": "r²SCAN+U", "program": "dft", "energy_above_hull_meV_per_atom": 0, "magnetic_order": "none"}, "notes_on_the_results": {"notes": ["The Born charges, as means over directions and each element's atoms, are 4.35 for La, 2.38 for Co, 3.92 for Ga and −2.50 for O. A line's dipole needn't follow from the mean Born charges, since their principal values run from −3.13 to −2.07 for O."]}, "run_times": {"this_property": ["r²SCAN+U DFPT Γ-point phonons, permittivity and Born charges with their ground state (10 atoms, 5×5×5 k-mesh, further k-points of its own for the field's response): 28 s on 16 vCPUs (AMD EPYC)."]}}